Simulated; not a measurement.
{"title": "Al (adatom) + Ga (top layer) → Al (top layer) + Ga (adatom), on GaN(10-10), with its path", "sort": "an adatom's exchange into the top layer", "process": "epitaxy on GaN from the vapour, or its doping, pretreatment or contamination", "equation": "Al (adatom) + Ga (top layer) → Al (top layer) + Ga (adatom)", "surface": "GaN(10-10): the unreconstructed m-plane. It is clean. Before the step it holds one adatom, in the lowest place that was found outside the top layer. The displaced atom ends wherever the lowest path that was found leaves it, which needn't be its own lowest place.", "series": [{"series": "an adatom's exchange into the top layer, as the dopant changes (its sublattice: cation sites; crystal: GaN; face: (10-10); cover: none)", "what_changes": "the dopant", "here": "Al"}, {"series": "an adatom's exchange into the top layer, as the crystal changes (dopant: Al; its sublattice: cation sites; face: (10-10); cover: none)", "what_changes": "the crystal", "here": "GaN"}, {"series": "an adatom's exchange into the top layer, as the face changes (dopant: Al; its sublattice: cation sites; crystal: GaN; cover: none)", "what_changes": "the face", "here": "(10-10)"}], "method": {"slab": "The slab has 6 atomic layers, and was built at the bulk's r²SCAN+rVV10 lattice constants. Its lowest two layers are held, as is the underside's ending of H. The top's reconstruction and cover were chosen, and weren't tested against others. For this record DFT relaxed all but the 48 held atoms of the slab's 113 (AlGa₄₈N₄₈H₁₆), in a periodic cell of 12.71 by 10.35 Å at 90° (1.32 nm²) that is 22.5 Å high.", "dft": "Plane-wave PAW DFT in our DFT code, with a cutoff of 510 eV (around which the plane waves fade out), a 2×2 mesh of k-points shifted from Γ by 0.5 and 0.5 of a step, Gaussian smearing of 0.02 eV and a dipole correction. Structures were converged on r²SCAN+rVV10's own forces, to 0.03 eV/Å unless a doubt says otherwise, by our optimiser, in which a learned potential only chooses the next point. Each energy is then a single point with a search for lower electronic states, magnetic ones included. The values in HSE06-D3(BJ), rev-vdW-DF2 and RPBE are such single points on r²SCAN+rVV10's structures, and not those methods' own minima or saddles. RPBE has no dispersion term, so can put a state that dispersion binds, as it does a large adsorbed molecule, far too high.", "search": "Paths were searched with the potential PET-MAD (PET-MAD-S 1.6, learned from r²SCAN without spin), with D3(BJ) added. It relaxed 28 chains of images to 7 given ends, and found 25 paths, repeats included. 5 of the lowest paths were then tried in DFT. The record gives one that runs downhill from the gas if there is one, and otherwise the lowest, preferring those without side reactions. Each saddle has a negative curvature in DFT, and was followed down on both sides. A lower path, or another reaction altogether, may exist.", "zero_point_terms": "They are harmonic, from the vibrations of 6 atoms at and around the reacting bonds, with all the others held. Each is for r²SCAN+rVV10's own states, and needn't suit a method whose value is between others.", "warnings": "The optimiser's points go through the program's interface for dynamics, which can warn of a trajectory's energy whenever the search jumps to an unrelated structure. A real change of electronic state at a given structure shows against its single point, and is then listed as a doubt."}, "known_errors": ["This sort of step hasn't been checked against measurements. Where 17 of our saddles' energies from the gas were set against experiments, mostly for small molecules on silicon and metals, r²SCAN+rVV10 was off by 0.38 eV on average (70% of their mean size), and too low in 16. On the same structures the error was 0.30 eV (55%) in rev-vdW-DF2, 0.28 eV (51%) in RPBE.", "In 94 random steps of this kind, a second search with two to four times the tries found a path more than 0.1 eV lower, or one with no barrier, in 6, where barriers averaged 1.0 eV. Six slower ones hadn't ended, and neither search can find a mechanism that wasn't among its routes.", "On our structures, mostly of non-metals, VASP's single points repeated 133 of r²SCAN+rVV10's barriers to 0.008 eV on average (1% of their mean size), and 159 reaction energies to 0.012 eV (1%). A finer k-mesh moved such values by under 0.01 eV on average (under 1%), and by 0.17 eV at most.", "Energies are electronic ones, extrapolated to no smearing, with no zero-point, thermal or entropy terms and no spin–orbit coupling. They hold for this slab and coverage, and the slab's size wasn't varied for this case."], "reacting_bonds": {"site_and_mechanism": "the Al adatom takes a top Ga atom's place, and pushes it out onto the surface"}, "outcome": "Two saddles were found on the path.", "values": [{"quantity": "barrier", "definition": "The energy of saddle 1 less that of the surface before the step. It's the path's largest rise from a minimum to a later saddle.", "eV": {"r²SCAN+rVV10": 1.08, "HSE06-D3(BJ)": 1.19, "rev-vdW-DF2": 1.03, "RPBE": 1.01}, "agreement": "The slab's 3 methods with dispersion span 0.16 eV, or 15% of r²SCAN+rVV10's value.", "zero_point_term_to_add_eV": {"r²SCAN+rVV10": -0.02}}, {"quantity": "reverse barrier", "definition": "The energy of saddle 1 less that of the path's end. It's the largest such rise on the way back from the path's end.", "eV": {"r²SCAN+rVV10": 2.76, "HSE06-D3(BJ)": 2.86, "rev-vdW-DF2": 2.75, "RPBE": 2.74}, "agreement": "The slab's 3 methods with dispersion span 0.11 eV, or 4% of r²SCAN+rVV10's value.", "zero_point_term_to_add_eV": {"r²SCAN+rVV10": -0.04}}, {"quantity": "reaction energy", "definition": "The energy of the path's end less that of the surface before the step. It's negative where the step releases energy. The product is the minimum in which this path ends, and may not be the lowest.", "eV": {"r²SCAN+rVV10": -1.68, "HSE06-D3(BJ)": -1.67, "rev-vdW-DF2": -1.73, "RPBE": -1.74}, "agreement": "The slab's 3 methods with dispersion agree on the sign, and span 0.06 eV, or 4% of r²SCAN+rVV10's value. RPBE, without dispersion, has the same sign as r²SCAN+rVV10.", "zero_point_term_to_add_eV": {"r²SCAN+rVV10": 0.02}}], "rate_constants": {"about": "log₁₀ of rates in s⁻¹ over one saddle at one site, by harmonic transition-state theory. Each takes its method's energies, and r²SCAN+rVV10's quantum vibrations of the atoms that the zero-point terms cover, with those under 50 cm⁻¹ raised to that. The spread is that of the methods with dispersion. It isn't the whole error, since tunnelling, other paths, anharmonic motion and the other atoms' entropy are left out. None is given where a barrier is too low for the theory, or from a molecule that the method binds by under 3kT. They haven't been checked against measurements, and aren't rates of growth or etching.", "tables": [{"of": "From the surface before the step over saddle 1.", "rates": [{"celsius": 700, "log10_per_second": {"r²SCAN+rVV10": 7.1, "HSE06-D3(BJ)": 6.6, "rev-vdW-DF2": 7.4, "RPBE": 7.5}, "spread_in_decades": 0.8}, {"celsius": 900, "log10_per_second": {"r²SCAN+rVV10": 8.1, "HSE06-D3(BJ)": 7.6, "rev-vdW-DF2": 8.3, "RPBE": 8.4}, "spread_in_decades": 0.7}, {"celsius": 1100, "log10_per_second": {"r²SCAN+rVV10": 8.8, "HSE06-D3(BJ)": 8.4, "rev-vdW-DF2": 8.9, "RPBE": 9.0}, "spread_in_decades": 0.5}]}, {"of": "Backwards from the path's end over saddle 1.", "rates": [{"celsius": 700, "log10_per_second": {"r²SCAN+rVV10": -1.6, "HSE06-D3(BJ)": -2.1, "rev-vdW-DF2": -1.6, "RPBE": -1.5}, "spread_in_decades": 0.5}, {"celsius": 900, "log10_per_second": {"r²SCAN+rVV10": 0.8, "HSE06-D3(BJ)": 0.4, "rev-vdW-DF2": 0.8, "RPBE": 0.9}, "spread_in_decades": 0.4}, {"celsius": 1100, "log10_per_second": {"r²SCAN+rVV10": 2.5, "HSE06-D3(BJ)": 2.2, "rev-vdW-DF2": 2.5, "RPBE": 2.6}, "spread_in_decades": 0.3}]}]}, "notes": ["HSE06-D3(BJ)'s values are less sure, since the program warned of the path's end (dispersion reference change)."], "states": {"about": "All of these are r²SCAN+rVV10's, unless a key names another method. An atom's number is its place in the cell, and a bonded neighbour is any atom within about 1.3 times the sum of the covalent radii, which at a saddle can be a mere contact. Energies count from the surface before the step, with any arriving gas far away. An imaginary wavenumber is from DFT's curvature along a direction that the optimiser's model gave, so its size is a lower limit. Atoms' moments are Hirshfeld's. A slab's gap and edges are those of the whole thin slab at its k-points, surface states and underside included, so they aren't the material's own. Those points omit Γ, so they can overstate even the slab's gap, and serve only to compare states. The dipole is the whole cell's, and is positive where its positive end is on top.", "in_order": [{"state": "the surface before the step", "is": "a minimum", "energy_eV": 0.0, "bonded_neighbours_Å": {"Ga10": "N14 1.87, N30 2.04, N31 2.04, Al113 2.66", "Al113": "N6 1.90, Ga10 2.66, Ga26 3.05, Ga27 3.05"}, "bader_charges_e": {"Ga10": 0.97, "Al113": 0.94}, "moments_muB": {"cell": 1.0, "Al113": 0.56, "Ga10": 0.2}, "gap_eV": {"r²SCAN+rVV10": 1.21, "HSE06-D3(BJ)": 1.68}, "band_edges_from_the_vacuum_eV": {"r²SCAN+rVV10": {"highest_filled": -4.52, "lowest_empty": -3.31}, "HSE06-D3(BJ)": {"highest_filled": -4.66, "lowest_empty": -2.98}}, "dipole_e_Å": 0.12}, {"state": "the path's start", "is": "a minimum", "energy_eV": 0.0}, {"state": "saddle 1", "is": "a saddle", "energy_eV": 1.08, "imaginary_wavenumber_per_cm": 100, "bonded_neighbours_Å": {"Ga10": "N14 1.82, N31 2.42, Al113 2.42", "Al113": "N6 1.91, N30 1.96, Ga10 2.42"}, "bader_charges_e": {"Ga10": 0.46, "Al113": 1.7}, "moments_muB": {"cell": 1.0, "Al113": 0.37, "Ga10": 0.22}, "gap_eV": {"r²SCAN+rVV10": 1.02, "HSE06-D3(BJ)": 1.36}, "dipole_e_Å": 0.18, "other_bonds_since_the_reactants": "N30–Al113 formed, and Ga10–N30 parted"}, {"state": "intermediate 1", "is": "a minimum", "energy_eV": -1.39, "bonded_neighbours_Å": {"Ga10": "N14 2.03, Al113 2.75", "Al113": "N14 1.86, N30 1.88, N31 1.88, Ga10 2.75"}, "bader_charges_e": {"Ga10": 0.37, "Al113": 2.06}, "moments_muB": {"cell": 1.0, "Al113": 0.37, "Ga10": 0.33}, "gap_eV": {"r²SCAN+rVV10": 1.13, "HSE06-D3(BJ)": 1.59}, "dipole_e_Å": 0.02, "other_bonds_since_the_reactants": "N14–Al113, N30–Al113 and N31–Al113 formed, and N6–Al113, Ga10–N30 and Ga10–N31 parted"}, {"state": "saddle 2", "is": "a saddle", "energy_eV": -1.34, "imaginary_wavenumber_per_cm": 92, "bonded_neighbours_Å": {"Ga10": "N14 2.01, Al113 2.96", "Al113": "N14 1.83, N30 1.86, N31 1.86, Ga10 2.96"}, "bader_charges_e": {"Ga10": 0.37, "Al113": 2.19}, "moments_muB": {"cell": 1.0, "Ga10": 0.28, "Al113": 0.27, "Ga2": 0.13}, "gap_eV": {"r²SCAN+rVV10": 0.87, "HSE06-D3(BJ)": 1.18}, "dipole_e_Å": 0.02, "other_bonds_since_the_reactants": "N14–Al113, N30–Al113 and N31–Al113 formed, and N6–Al113, Ga10–N30 and Ga10–N31 parted"}, {"state": "the path's end", "is": "a minimum", "energy_eV": -1.68, "bonded_neighbours_Å": {"Ga10": "N14 2.04, Ga2 2.75, Ga19 3.10, Ga18 3.10", "Al113": "N14 1.81, N31 1.83, N30 1.83"}, "bader_charges_e": {"Ga10": 0.44, "Al113": 2.44}, "moments_muB": {"cell": 1.0, "Ga10": 0.43, "Ga2": 0.27}, "gap_eV": {"r²SCAN+rVV10": 1.17, "HSE06-D3(BJ)": 1.58}, "dipole_e_Å": 0.15, "other_bonds_since_the_reactants": "Ga2–Ga10, N14–Al113, N30–Al113 and N31–Al113 formed, and N6–Al113, Ga10–N30, Ga10–N31 and Ga10–Al113 parted"}]}, "structures": {"about": "Positions in Å of the reacting groups and the atoms that hold them, with the vacuum along +z. The slab is periodic in its plane, so two bonded atoms may be printed a cell apart. The minima and saddles are r²SCAN+rVV10's.", "the path's start": "Ga2 4.77 13.03 13.64; N6 4.77 4.53 13.95; Ga10 4.77 7.77 14.07; N14 4.77 9.64 13.91; Ga18 3.21 10.26 13.10; Ga19 6.32 10.26 13.10; Ga26 3.13 5.17 13.00; Ga27 6.40 5.17 13.00; N30 3.18 7.09 12.98; N31 6.35 7.09 12.98; Al113 4.77 5.56 15.54", "saddle 1": "Ga2 4.75 13.12 13.66; N6 4.67 4.64 13.87; Ga10 5.27 8.40 14.80; N14 4.83 9.99 14.03; Ga18 3.23 10.29 13.13; Ga19 6.37 10.39 13.04; Ga26 2.98 5.02 12.81; Ga27 6.38 5.24 13.03; N30 3.15 6.94 13.04; N31 6.35 7.15 13.02; Al113 4.08 6.29 14.64", "saddle 2": "Ga2 4.77 13.02 13.78; N6 4.77 4.50 13.89; Ga10 4.77 10.01 15.74; N14 4.77 9.63 13.77; Ga18 3.15 10.31 12.99; Ga19 6.38 10.31 12.99; Ga26 3.19 5.13 13.09; Ga27 6.35 5.13 13.09; N30 3.22 7.09 13.02; N31 6.31 7.09 13.02; Al113 4.77 7.79 13.79", "the path's end": "Ga2 4.77 12.97 14.00; N6 4.77 4.48 13.90; Ga10 4.77 10.74 15.63; N14 4.77 9.64 13.91; Ga18 3.15 10.33 13.01; Ga19 6.39 10.33 13.01; Ga26 3.21 5.10 13.09; Ga27 6.33 5.10 13.09; N30 3.21 7.09 13.01; N31 6.32 7.09 13.01; Al113 4.77 7.86 13.61"}, "run_times": ["relaxations with the learned potential PET-MAD and D3(BJ), 5 runs (113 atoms): 44 to 84 s each on 8 vCPUs (AMD EPYC, Intel Xeon).", "r²SCAN+rVV10 relaxation in our DFT code, with the learned potential PET-MAD choosing the steps, 4 runs (113 atoms): 204 to 932 s each on 16 vCPUs (AMD EPYC, Intel Xeon).", "r²SCAN+rVV10 single point in our DFT code, with a search for lower electronic states, 9 runs (113 atoms): 144 to 289 s each on 16 vCPUs (AMD EPYC, Intel Xeon).", "search for the step's paths with the learned potential PET-MAD and D3(BJ) (113 atoms): 3,068 s on 16 vCPUs (Intel Xeon).", "r²SCAN+rVV10 search for saddles and their ends in our DFT code, with the learned potential PET-MAD choosing the steps (113 atoms): 6,237 s on 16 vCPUs (AMD EPYC).", "rev-vdW-DF2 single point in our DFT code, with a search for lower electronic states (113 atoms): 216 s on 16 vCPUs (AMD EPYC).", "RPBE single point in our DFT code, with a search for lower electronic states (113 atoms): 139 s on 16 vCPUs (AMD EPYC).", "HSE06-D3(BJ) single point in our DFT code, with a search for lower electronic states (113 atoms): 23 s on one H200.", "rev-vdW-DF2 single points on 4 structures in our DFT code, with a search for lower electronic states (113 atoms): 625 s on 16 vCPUs (AMD EPYC).", "RPBE single points on 4 structures in our DFT code, with a search for lower electronic states (113 atoms): 528 s on 16 vCPUs (AMD EPYC).", "HSE06-D3(BJ) single points on 4 structures in our DFT code, with a search for lower electronic states (113 atoms): 87 s on one H200.", "r²SCAN+rVV10 force constants by finite differences in our DFT code, 5 runs (113 atoms): 1,091 to 1,477 s each on 16 vCPUs (AMD EPYC)."]}